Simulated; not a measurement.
{"formula": "CuGeP2", "space_group": "I-42d", "property": "electric field gradients and quadrupole couplings", "method": {"name": "r²SCAN", "program": "dft", "known_error": "In our tests on 74 crystals, 83 quadrupole couplings of various elements lay typically 10% from the measured ones, and within 25% four times in five, though small ones can be far off."}, "notes": ["The gradients are for atoms at rest. Vzz is the tensor's principal value of largest size. A coupling is the size of eQVzz/h, for the isotope's tabulated quadrupole moment Q (Stone, IAEA, INDC(NDS)-0833, 2021)."], "caution": "Some of these results are doubtful; see the notes after them.", "values": {"sites": {"Cu": {"Vzz_1e21_V_per_m2": 0.49, "asymmetry": 0.0, "Vzz_axis": "along c", "isotope": "63Cu", "quadrupole_coupling_size_MHz": 2.61, "highest_NQR_line_MHz": 1.3}, "Ge": {"Vzz_1e21_V_per_m2": 0.2, "asymmetry": 0.0, "isotope": "73Ge", "quadrupole_coupling_size_MHz": 0.944, "highest_NQR_line_MHz": 0.157}, "P": {"Vzz_1e21_V_per_m2": -5.74, "asymmetry": 0.85}}}, "structure": {"cell": {"a": 5.318, "c": 10.509}, "sites": [["Cu", "4a", 0, 0, 0], ["Ge", "4b", 0, 0, 0.5], ["P", "8d", 0.2352, 0.25, 0.125]], "relaxed_in": "r²SCAN", "starting_structure": "a calculated one from the Alexandria database"}, "ground_state": {"method": "r²SCAN", "program": "dft", "energy_above_hull_meV_per_atom": 60, "magnetic_order": "none"}, "notes_on_the_results": {"notes": ["By Löwdin's projections, Cu's d orbitals hold 9.63 electrons, and dxy + dx²−y² − (dxz + dyz)/2 − dz² is −0.01, with z along the axis of Vzz. These counts move charge from anions to cations, so they compare only between sites with like neighbours, and to about 0.03 electron. A positive imbalance makes Vzz more positive, but uneven p orbitals, which aren't counted, often outweigh it.", "At Ge and P, a coarser mesh of k-points may change the gradient by up to a quarter, or by 0.04 × 10²¹ V/m² where it is small.", "Where the asymmetry is near 1, Vzz's sign and axis say little."]}, "run_times": {"this_property": ["r²SCAN single point with electric field gradients (8 atoms, 3,200 k-points): 19 s on 16 vCPUs (AMD EPYC).", "r²SCAN single point with electric field gradients (8 atoms, 1,600 k-points): 39 s on 4 vCPUs (AMD EPYC).", "r²SCAN single point (8 atoms, 600 k-points): 54 s on 4 vCPUs (AMD EPYC).", "Together these used 11 vCPU-minutes."]}}